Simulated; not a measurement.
{"formula": "Ba2LaIr3O12", "space_group": "R-3m", "property": "band gap", "method": {"name": "HSE06, without phonons or spin–orbit coupling", "program": "dft", "known_error": "In our tests HSE06 left no gap in two magnets that are measured to have one of about 1 eV or more."}, "notes": ["The calculation keeps the crystal's symmetry, so it could miss a gap that needs orbitals or charges to order, or atoms to pair.", "Spin–orbit coupling, which is left out, can open a gap in a partly filled 4d or 5d shell.", "An atomic sphere holds only a third to three quarters of a 4d or 5d ion's spin.", "The remaining notes are on the crystal's structure and ground state.", "The ground state's band edges weren't searched for again with spin–orbit coupling, so its gap with that may be too wide. The ground state's two gaps alone don't show whether spin–orbit coupling has inverted the bands.", "Without a U, r²SCAN can turn an insulating oxide or halide with moments into a metal.", "The magnetic orders were compared without spin–orbit coupling, which is strong on Ir, and can change which is lowest.", "r²SCAN can give a metal moments that are too large, or that the real one lacks, and can choose the wrong order."], "structure": {"cell": {"a": 7.261, "c": 16.452}, "sites": [["Ba", "6c", 0, 0, 0.3903], ["La", "3a", 0, 0, 0], ["Ir", "9d", 0.5, 0, 0.5], ["O", "18h", 0.13, 0.87, 0.1396], ["O", "18h", 0.1401, 0.8599, 0.7215]], "relaxed_in": "r²SCAN", "starting_structure": "a calculated one from the Alexandria database"}, "values": {"band_gap_eV": 0.0, "sizes_of_the_largest_moments_within_atomic_spheres_μB": {"Ir": 0.72, "O": 0.36}}, "ground_state": {"method": "r²SCAN", "program": "dft", "energy_above_hull_meV_per_atom": 42, "band_gap_eV": 0.0, "band_gap_with_spin_orbit_eV": 0.14, "magnetic_order": "antiferromagnetic"}, "notes_on_the_results": {"notes": ["The bands touch, cross or nearly do, so any gap is under 0.05 eV.", "The band edges aren't followed once the gap has closed, so how far the bands overlap or have crossed is unknown."]}, "run_times": {"this_property": ["HSE06 single point with band energies, 3 runs (36 atoms, 32 k-points, spin-polarised): from 1.8 min (bands at 2 k-points) to 2.6 min (bands at 14 k-points) on 32 vCPUs, summing to 6.3 min.", "PBEsol+U single point, 6 runs (36 atoms, 2×2×2 k-mesh, spin-polarised): 15 to 25 s each on 4 vCPUs (AMD EPYC), summing to 1.9 min.", "PBEsol+U search for the lowest filling of the orbitals (36 atoms, 2×2×2 k-mesh, spin-polarised, light settings): 4.5 min on 4 vCPUs (AMD EPYC).", "Together these used 3.8 vCPU-hours."]}}